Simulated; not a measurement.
{"property": "XPS core-level shifts at a defect", "host": "α-Al₂O₃", "formula": "Al2O3", "space_group": "R-3c", "defect": "La on a site of Al next to Si on a site of Al", "symbol": "La_Al–Si_Al(+1)", "charge": 1, "series": ["Core-level shifts of Si in α-Al₂O₃", "Core-level shifts of the host's atoms around a guest on a site of Al next to Si on a site of Al in α-Al₂O₃"], "method": "Every value is calculated by DFT, and not measured, in the plane-wave PAW program VASP 6.6.1. The cell has 190 sites, on a lattice from r²SCAN in our DFT code, with one mean-value k-point, a cutoff of 410 eV and the PAW files Al_GW, La, O and Si_GW. The start is the lowest state of this charge in an earlier search of many sites, shapes and spins, in r²SCAN and HSE06. Its relaxation is in the meta-GGA r²SCAN, as a closed shell. That state's bonds, charges and core levels are used to choose at most three atoms, within 5.5 Å of the defect. On that structure, r²SCAN, the screened hybrid HSE06 and the GGA PBEsol give each one's binding energy as the difference of two total energies (ΔSCF), without and with a whole core hole. Its electron leaves the cell, the valence electrons relax, and the atoms and the other core electrons are held. The hole has no spin, and there is no spin–orbit coupling. Such an energy holds a constant of the PAW file, so only its shift is given, from a reference in the same supercell. Our own code aligns each cell with the perfect one by its far atoms' core levels, and takes out the potential of a charged defect's images, as Kumagai and Oba's point charges (Phys. Rev. B 89, 195205) in the crystal's calculated static permittivity. Bader charges are from critic2, with the smooth valence density summed in the whole density's basins, so they can differ from all-electron ones. The warm-ups start from neutral atoms' density, which in a charged cell draws a harmless warning from VASP's mixer (BRMIX).", "definitions": "A positive shift is to a higher binding energy. It's that between two peaks of one sample, with one Fermi level, in the limit of few defects. A defect that moves the Fermi level also moves all the peaks together, which isn't counted. A charged defect's own potential is counted, with no screening by free carriers or by a nearby defect of the other sign. The initial-state part is from the Kohn–Sham core level in the ground state, and the screening part is the rest, which is negative where the electrons screen the hole better than at the reference. The final state is the one that an SCF with a closed shell reached, and there are no satellites, widths or intensities. Few atoms lie beside a dilute defect, so a shift doesn't show that its peak could be seen. A small v is a vacancy.", "lab_check": "This method missed its lab check, whose mark was a mean miss of 25%. On 36 shifts of a host's atom with one or two known bonds changed, r²SCAN's mean miss was 0.63 eV, or 56% of the measured shifts' mean size (59% in HSE06 and 52% in PBEsol). Of the 34 that were measured at 0.3 eV or more, it gave 33 the right sign and 1 almost no shift, but it gave the smaller shift of Si–H in silicon the wrong sign. All are lines of O, C, Si, Ge or As, so no metal's line was checked, and none was measured at a lone defect in a bulk crystal. They are of the same bond at a surface, at an interface or in a film, where its strain, screening and charge differ. Our shift was too large in 13 of the 14 where our defect was charged (mostly O–H), and too small in 15 of the 22 where it was neutral. On 6 shifts between two forms of a guest, mostly in heavily doped or implanted samples, r²SCAN's mean miss was 2.55 eV (89%), with every sign right. Most of that miss is from two shifts in SiO₂ between forms of opposite charge, which it made about 2.5 times too large.", "known_error": "In our tests in r²SCAN, a cell about twice as large moved 35 shifts at 16 charged defects by a mean 0.02 eV (1.5% of their mean size) and at most 0.08, and 12 shifts at 6 neutral ones by a mean 0.04 eV (6%) and at most 0.15, at a deep defect in silicon. A cutoff of 600 eV with harder PAW files for the light elements moved 20 shifts by a mean 0.01 eV (0.7%). Like atoms' core levels in the perfect cells differ by up to 0.04 eV, and mostly by under 0.01, so a shift of under 0.1 eV means little. Searching 61 defects again, with three times the random moves, found a lower state at 7 of their 183 stable charges (4%).", "notes": ["La's own line isn't given, as charge that falls into its 4f shell splits that line.", "In our tests on a few gas molecules, the frozen core of this PAW file for Si made Si 2p shifts about 10% larger than all-electron ΔSCF's in PySCF with bonds to F or Cl, and about 20% with bonds to O."], "lines": [{"line": "Si 2p", "atom": "Si2", "which": "the defect's own Si", "neighbours_in_r²SCAN": "6 O at 1.81 to 1.84 Å", "Bader_charge_in_r²SCAN_e": 3.21, "against": "the line of Si_Al(+1) in the same crystal", "shift_eV": {"r²SCAN": -0.27, "HSE06": -0.26, "PBEsol": -0.25}, "agreement_between_methods": "The three methods agree on the sign. They span 0.02 eV, or 8% of their mean size.", "parts_in_r²SCAN_eV": {"initial_state": -0.24, "screening": -0.03}, "alignment_and_images_included_in_r²SCAN_eV": 0.13, "reference_sites_in_r²SCAN": [{"neighbours": "6 O at 1.76 to 1.87 Å", "Bader_charge_e": 3.21}]}, {"line": "O 1s", "atom": "O8", "which": "the O whose bonds the defect changes most, or one of several such, which is on or near a site of its own, 1.8 Å from the nearest part of the defect", "neighbours_in_r²SCAN": "1 Si at 1.84 Å, 2 Al at 1.85 to 1.92 Å and 1 La at 2.52 Å", "Bader_charge_in_r²SCAN_e": -1.62, "against": "the line of O in the perfect crystal", "shift_eV": {"r²SCAN": 0.3, "HSE06": 0.32, "PBEsol": 0.3}, "agreement_between_methods": "The three methods agree on the sign. They span 0.02 eV, or 7% of their mean size.", "parts_in_r²SCAN_eV": {"initial_state": 0.51, "screening": -0.21}, "alignment_and_images_included_in_r²SCAN_eV": 0.48, "reference_sites_in_r²SCAN": [{"neighbours": "4 Al at 1.86 to 1.97 Å", "Bader_charge_e": -1.67}]}, {"line": "O 1s", "atom": "O3", "which": "of the O at and around the defect, the one with the largest initial-state shift, which is on or near a site of its own, 1.8 Å from the nearest part of the defect", "neighbours_in_r²SCAN": "1 Si at 1.81 Å and 3 Al at 1.89 to 2.07 Å", "Bader_charge_in_r²SCAN_e": -1.66, "against": "the line of O in the perfect crystal", "shift_eV": {"r²SCAN": 0.58, "HSE06": 0.59, "PBEsol": 0.57}, "agreement_between_methods": "The three methods agree on the sign. They span 0.02 eV, or 3% of their mean size.", "parts_in_r²SCAN_eV": {"initial_state": 0.73, "screening": -0.15}, "alignment_and_images_included_in_r²SCAN_eV": 0.47, "reference_sites_in_r²SCAN": [{"neighbours": "4 Al at 1.86 to 1.97 Å", "Bader_charge_e": -1.67}]}], "structure_in_r²SCAN": {"shape": "One La lies 0.61 Å from a 6-fold site of Al, with 9 O at 2.14 to 2.80 Å. One Si lies on a 6-fold site of Al, with 6 O at 1.81 to 1.84 Å. Those two atoms are 3.15 Å apart.", "largest_force_eV_per_Å": 0.02, "nearest_and_most_shifted_atoms": {"columns": "atom, x, y and z (Å from the defect's middle), Bader charge (e), and initial-state shift (eV; Al 2p, O 1s and Si 2p) from its own site in the perfect crystal, or for one of the defect's own atoms from its reference", "rows": ["La1 0.000 0.000 1.575 +2.05 –", "Si2 0.000 0.000 -1.575 +3.21 -0.24", "O3 -0.861 1.298 -2.488 -1.66 +0.73", "O4 1.555 0.096 -2.489 -1.66 +0.73", "O5 -0.694 -1.394 -2.488 -1.66 +0.73", "O6 0.696 1.298 -0.474 -1.62 +0.51", "O7 0.776 -1.252 -0.474 -1.62 +0.51", "O8 -1.472 -0.046 -0.474 -1.62 +0.51", "O9 -1.144 -1.787 1.814 -1.57 -0.03", "O10 2.120 -0.097 1.814 -1.57 -0.04", "O11 -0.976 1.884 1.814 -1.57 -0.04", "Al12 2.391 1.384 -1.221 +2.51 +0.31", "Al13 0.002 -2.762 -1.221 +2.51 +0.31", "Al14 -2.394 1.379 -1.220 +2.51 +0.31", "O15 0.724 -1.440 3.858 -1.66 +0.60", "O16 -1.609 0.094 3.858 -1.66 +0.60", "O17 0.886 1.347 3.858 -1.66 +0.60", "O18 1.630 -2.597 1.769 -1.67 +0.52", "O19 1.434 2.710 1.769 -1.67 +0.52"]}, "references": {"Si_Al(+1)": "One Si lies on a 6-fold site of Al, with 6 O at 1.76 to 1.87 Å."}, "primitive_cell_Å": ["-4.7596 0.0000 0.0000", "2.3798 -4.1219 0.0000", "-2.3798 1.3740 4.3321"], "supercell_matrix": [[-2, -3, -1], [0, 2, -1], [3, 0, -1]], "nearest_image_Å": 12.7}, "run_times": ["r²SCAN relaxation in VASP, with core levels and a triplet's single point, 2 runs (190 atoms): 410 to 911 s each on 16 vCPUs (AMD EPYC, Intel Xeon).", "r²SCAN relaxation of the perfect cell in VASP, with core levels and Bader charges (190 atoms): 284 s on 16 vCPUs (AMD EPYC).", "r²SCAN single point in VASP, and its Bader charges in critic2, 3 runs (190 atoms): 226 to 373 s each on 16 vCPUs (AMD EPYC, Intel Xeon).", "r²SCAN single points without a core hole and with each, in VASP, from a semilocal warm-up, 3 runs (190 atoms): 301 to 1,009 s each on 16 vCPUs (AMD EPYC).", "HSE06 single point without a core hole, in VASP, from a semilocal warm-up, 3 runs (190 atoms): 970 to 1,270 s each on 16 vCPUs (AMD EPYC).", "HSE06 single point with a core hole, in VASP, from a semilocal warm-up, 5 runs (190 atoms): 1,065 to 1,760 s each on 16 vCPUs (AMD EPYC, Intel Xeon).", "PBEsol single points without a core hole and with each, in VASP, from a semilocal warm-up, 3 runs (190 atoms): 247 to 411 s each on 16 vCPUs (AMD EPYC, Intel Xeon).", "PBEsol single point without a core hole, in VASP, from a semilocal warm-up (190 atoms): 63 s on 16 vCPUs (Intel Xeon)."]}